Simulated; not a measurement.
{"formula": "ZrNBr", "space_group": "R-3m", "property": "point defect", "of": {"defect": "S on N's site"}, "method": {"name": "HSE06 supercell at one k-point, with the atoms held where r²SCAN+rVV10 left them after a search in PBEsol, and corrected for its size", "program": "VASP 6.6.1, with our DFT code for the band gap and the permittivities, and pydefect 0.10.1 for the correction"}, "notes": ["Charges from +1 to −1 were calculated, in a supercell of 48 atoms whose images lie 9.6 Å apart. There, at one mean-value k-point, away from Γ, VASP relaxed ten defect structures with PBEsol, and then, with r²SCAN+rVV10, the best at each charge that the defect held. A relaxation stops, often at its first step in the second functional, once it is predicted to gain under 4 meV more in the first or 8 meV in the second, and that gain is counted. One that runs out of steps may have up to 50 meV left. The size correction (after Kumagai and Oba) uses a static permittivity of 5.9 to 14.4 by axis.", "Only the nearest neighbours are listed, so longer bonds may be left out.", "A shallow level's depth isn't the hybrid's own, since the model takes its mass and permittivity from the study in r²SCAN.", "The remaining notes are on the crystal's structure and ground state.", "The gap in r²SCAN+rVV10 is typically 20 to 30% too narrow, by our tests."], "caution": "Some of these results are doubtful; see the notes after them.", "structure": {"cell": {"a": 3.641, "c": 29.342}, "sites": [["Zr", "6c", 0, 0, 0.1224], ["N", "6c", 0, 0, 0.1961], ["Br", "6c", 0, 0, 0.3884]], "relaxed_in": "r²SCAN+rVV10", "starting_structure": "a calculated one from the Materials Project"}, "values": {"host_band_gap_eV": 2.37, "stable_charges": [1, 0], "transition_levels": [{"charges": "+1/0", "above_valence_band_eV": 2.27, "below_conduction_band_eV": 0.1, "kind": "shallow donor"}]}, "ground_state": {"method": "r²SCAN+rVV10", "program": "our DFT code", "energy_above_hull_meV_per_atom": 0, "magnetic_order": "none"}, "notes_on_the_results": {"notes": ["VASP then ran HSE06 on two of the defect's structures and on the perfect cell, with the atoms held. Those are the states that were stable in r²SCAN or might become so, and the hybrid hasn't tested any other charge. The valence-band top is the perfect cell's highest level, moved by r²SCAN's step from its k-point to the true top, and the gap of 2.4 eV is HSE06's by our DFT code.", "As the Fermi level rises through the gap, the defect's charge goes from +1 to 0. (+1/0) is shallow: no deeper state of its electron was found, and a hydrogen-like model with a calculated band mass of 0.81 free-electron masses binds it by roughly 0.097 eV. No negative state was found to be stable in the gap.", "Counting from the valence-band top, the study from r²SCAN+rVV10's energies, in the same gap, has (+1/0) shallow, about 0.097 eV from the conduction-band bottom by a hydrogen-like model.", "At a charge of +1, it has 4 Zr at 2.41 to 2.47 Å and 3 N at 2.80 Å, where N had 4 Zr at 2.15 Å and 3 N at 2.72 Å.", "In HSE06 some of the charge is in a band at a charge of 0, so that state is left out.", "At a charge of −1 the extra electrons spread widely from each of the search's usual starting structures that settled in PBEsol, whose conduction band lies too low. So four distorted starting structures were relaxed again at a k-point where that band lies 0.48 eV higher. None gave a settled structure with those electrons localised in the gap. A DX centre isn't ruled out.", "These further numbers aren't settled. A state at a charge of 0 isn't counted, since some of the charge is in a band. If it is counted, then by HSE06's own states, at +1 and 0, (+1/0) lies 0.30 eV below the conduction-band bottom. The energy of so spread an electron depends on the cell. At its one k-point, the perfect crystal's lowest empty level lies 0.13 eV above the conduction-band bottom, and the electron gains up to 0.15 eV by exchange with itself."], "on_the_method": {"known_error": "Twenty donors' levels were 0.13 eV from measured ones on average, but the eight deeper than 0.1 eV were 0.3 off and the worst 1.2."}}, "run_times": {"this_property": ["Our DFT code, r²SCAN single point, 2 runs (6 atoms): 6 s (100 k-points) and 9 s (432 k-points) on 4 vCPUs (AMD EPYC).", "Our DFT code, r²SCAN single point with band energies, 2 runs (6 atoms, 100 k-points): 7 s (bands at 33 k-points) and 8 s (bands at 81 k-points) on 4 vCPUs (AMD EPYC).", "Our DFT code, HSE06 single point with band energies (6 atoms, 100 k-points, bands at 1 k-point): 21 s on 16 vCPUs (AMD EPYC).", "Our DFT code, r²SCAN single point with band energies (6 atoms, 169 k-points, bands at 4 k-points): 6 s on 4 vCPUs (AMD EPYC).", "Our DFT code, r²SCAN DFPT Γ-point phonons, permittivity and Born charges with their ground state (6 atoms, 169 k-points, further k-points of its own for the field's response): 14 s on 16 vCPUs (AMD EPYC).", "pydefect, finite-size charge corrections, 10 runs: 2 s each on 4 vCPUs (AMD EPYC), summing to 20 s.", "Its runs, timed or not, include those on the perfect crystal, and the semilocal search for the defect's structures."]}}